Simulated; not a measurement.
{"formula": "Y2MgCu3Ga4", "space_group": "P-4m2", "property": "optical response and colour of a metal", "method": {"name": "r²SCAN", "program": "dft", "known_error": "In our tests on 21 metals, its reflectance near 633 nm missed the measured one by 4 percentage points in the median, but by 19 to 28 in copper, TiN and AuAl₂, and in an earlier test by 38 in VN."}, "notes": ["The spectrum is that of independent particles, without local fields or spin–orbit coupling. The free electrons' damping isn't calculated, but taken as 0.1 eV. The transitions between bands are smeared by 0.1 eV, and their lifetimes, which would smooth peaks and dips, are left out.", "A reflectance is a flat surface's at normal incidence, and the colour is that of its mirror reflection in daylight. They and ε are means over polarisations. The film is free-standing and has that mean ε, and the sunlight is AM1.5G. The sphere is far smaller than the wavelength, and a value for a range is a mean over photon energy.", "r²SCAN puts the filled d bands of Cu too high, so any transitions from them begin too low, in a true metal by some tenths of an eV.", "The lowest plasmon is taken as the first energy at which ε₁ rises through zero with an ε₂ under 2, or under 5 if that zero is sharp. The strongest peak of energy loss can lie far higher. Over 8 eV ε₁ often grazes zero, so the plasmon can be many eV wide, and another zero could have counted. Its energy hasn't been tested against measurement."], "structure": {"cell": {"a": 4.061, "c": 10.742}, "sites": [["Y", "2g", 0, 0.5, 0.2644], ["Mg", "1a", 0, 0, 0], ["Cu", "1b", 0.5, 0.5, 0], ["Cu", "2g", 0, 0.5, 0.6282], ["Ga", "1c", 0.5, 0.5, 0.5], ["Ga", "1d", 0, 0, 0.5], ["Ga", "2g", 0, 0.5, 0.8475]], "relaxed_in": "r²SCAN", "starting_structure": "a calculated one from the Alexandria database"}, "values": {"unscreened_plasma_energy_of_free_electrons_eV": 5.53, "least_unscreened_plasma_energy_over_polarisations_eV": 4.71, "polarisation_of_plasmon_and_onset": "across c", "lowest_plasmon_eV": 13.89, "interband_onset_eV": null, "reflectance_percent": {"450 nm": 46, "550 nm": 54, "633 nm": 53, "650 nm": 53}, "permittivity_at_633_nm": {"ε1": -3.2, "ε2": 15}, "interband_ε2": {"0.5 eV": 61, "0.75 eV": 39, "1 eV": 25, "1.25 eV": 18, "1.5 eV": 16, "2 eV": 15, "3 eV": 11, "5 eV": 7.4}, "plasmonic_quality_−ε1/ε2_at_633_nm": 0.21, "colour_CIELAB": {"L*": 78, "a*": -1, "b*": 7, "C*": 7}, "sunlight_absorbed_by_an_opaque_piece_percent": 36, "daylight_through_a_10_nm_film_percent": 31, "width_of_hyperbolic_range_eV": 0.0, "absorption_of_a_small_sphere_in_water_um2_per_um3": {"400 to 700 nm": 21, "700 to 1350 nm": 6.0}, "mean_interband_ε2_from_800_to_2500_nm": 29}, "ground_state": {"method": "r²SCAN", "program": "dft", "energy_above_hull_meV_per_atom": 49, "magnetic_order": "none"}, "notes_on_the_results": {"notes": ["The free electrons' plasma energy is 5.53 eV (5.9 across c and 4.7 along c). The plasmon is given for light polarised across c, where the crystal conducts best. That polarisation's ε₁ first rises through zero at 3.17 eV, but with an ε₂ of 10 that is too damped to count as a plasmon. The lowest zero that is sharp, or has little loss, is the plasmon at 13.89 eV.", "For light polarised across c, the ε₂ of the transitions between bands is already over 1 at 0.3 eV, the lowest energy that is looked at, so no onset is given. A clear window, in which it stays under 1 just above the plasmon, is looked for only where the plasmon lies under 5 eV.", "At 633 nm, depending on the polarisation, it reflects 55% across c and 50% along c, a contrast of 5 points.", "The absorption of a small sphere of it in water has no strong, clear peak between 0.5 and 5 eV, but rises to 71 μm² per μm³ by 5 eV. The sphere's plasmon needs ε₁ near −3.5 and a small ε₂.", "From 2.53 eV to 3.07 eV, ε₁ is negative for one polarisation and positive for another, and that is the widest of several such stretches. But to count as hyperbolic it has to be larger in size than ε₂ in both, and no such range is 0.05 eV wide. Within that stretch it comes nearest at 2.93 eV, where ε is −0.91 + 9.9i across c and 1.1 + 12i along c."]}, "run_times": {"this_property": ["r²SCAN single point with independent-particle optics (10 atoms, 324 k-points, 162-point k-mesh for the optics, 136 bands, k·p interpolation between the k-points): 95 s on 4 vCPUs (AMD EPYC)."]}}